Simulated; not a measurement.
{"formula": "WB2", "space_group": "P6_3/mmc", "property": "the elastic constants, and the bulk, shear and Young's moduli, in a hybrid", "method": {"name": "small strains in a hybrid, starting from the crystal as relaxed in PBE0", "program": "dft", "run_in": "PBE0", "as_run": ["The DFT code strained the relaxed crystal in PBE0. Its stresses are corrected for a coarse k-mesh by runs of r²SCAN. r²SCAN has next to no gap there, so that correction is rough. With unscreened exchange a metal's shear constants may be further off."], "in_general": "The crystal is strained slightly along each independent direction, in the hybrid that relaxed it and its own magnetic order. Each cell's atoms are relaxed on a coarse k-mesh, and r²SCAN's change of stress on a fine one corrects for that, except in a magnetic or correlated insulator, or where a strain nearly closes r²SCAN's gap. The moduli are Hill's means at 0 K. The DFT code relaxes the crystal and each strained cell's atoms, and gives the stresses. Our own scripts combine them and fit the constants.", "caveats": ["Those differ slightly, which adds to the error of any difference between the runs, and can by itself fail a check.", "This compound was long called W₂B₅, but is now known to be W₂B₄."]}, "caution": "Some of these results are doubtful; see the notes after them.", "structure": {"cell": {"a": 3.008, "c": 13.875}, "sites": [["W", "4f", "1/3", "2/3", 0.6362], ["B", "2b", 0, 0, 0.25], ["B", "2c", "1/3", "2/3", 0.25], ["B", "4f", "1/3", "2/3", 0.0239]], "relaxed_in": "PBE0", "starting_structure": "a calculated one from the Materials Project"}, "values": {"bulk_modulus_in_GPa": 350, "shear_modulus_in_GPa": 263, "Young's_modulus_in_GPa": 630}, "notes_on_the_results": {"notes": ["The DFT code strained the relaxed crystal in PBE0. Its stresses are corrected for a coarse k-mesh by runs of r²SCAN. r²SCAN has next to no gap there, so that correction is rough. With unscreened exchange a metal's shear constants may be further off.", "Elastic constants in GPa (atoms relaxed under strains of about 2%, x along a and y in the plane of a and b): C₁₁ = 665, C₁₂ = 144, C₁₃ = 189, C₃₃ = 794, C₄₄ = 260.", "A polycrystal, by Hill's mean: bulk modulus 350 GPa, shear modulus 263 GPa, Young's modulus 630 GPa, Poisson's ratio 0.20.", "With 162 k-points on the coarse mesh in place of 128, the bulk and shear moduli are 350 and 258 GPa, and single strains' stiffnesses move by up to 4%.", "Held at the hybrid's lattice and not its own, and with its atoms relaxed, r²SCAN gives a bulk modulus of 349 GPa and a shear modulus of 246 GPa."], "on_the_method": {"caveats": ["With 162 k-points on the coarse mesh in place of 128, the bulk and shear moduli are 350 and 258 GPa, and single strains' stiffnesses move by up to 4%."]}}, "run_times": {"this_calculation": ["r²SCAN relaxation in a fixed cell for the elastic constants, 5 runs (12 atoms, 1,805 k-points): from 12 s (4 steps) to 77 s (5 steps) on 16 vCPUs, summing to 2.5 min.", "PBE0 relaxation in a fixed cell for the elastic constants, 4 runs (12 atoms, 128 k-points): from 96 s (4 steps) to 3.1 min (5 steps) on 16 vCPUs, summing to 8.0 min.", "r²SCAN single point for the elastic constants, 8 runs (12 atoms): from 3 s (128 k-points) to 5 s (162 k-points) on 4 vCPUs (AMD EPYC), summing to 33 s.", "r²SCAN single point for the elastic constants, 2 runs (12 atoms, 1,805 k-points): 7 s each on 4 vCPUs (AMD EPYC).", "r²SCAN single point for the elastic constants, 2 runs (12 atoms, 1,805 k-points): 18 to 20 s each on 16 vCPUs (Intel Xeon).", "PBE0 single point for the elastic constants, 4 runs (12 atoms, 162 k-points): 22 to 76 s each on 16 vCPUs, summing to 3.2 min.", "Together these used 3.9 vCPU-hours."]}}